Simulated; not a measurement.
{"formula": "MnAu7", "space_group": "I4/mmm", "property": "orbital make-up of the electronic states", "method": {"name": "r²SCAN, with Löwdin's projections of the states", "program": "our DFT code", "known_error": "In our tests on 61 crystals, our DFT code and VASP agreed within 0.05 eV on a centre and 1 point on a share nine times in ten, but another choice of orbitals often changes a share by 10 to 60% of itself, and typically moves a centre by 0.1 eV, or by 0.3 for an early metal's d and 0.7 for a metal's p."}, "notes": ["Our DFT code projects the states on free atoms' orbitals, made orthogonal by Löwdin's method, and our own script averages over energy, so counts and shares are approximate.", "A shell's centre is the mean energy of the middle 80% of its filled states, over all its element's atoms, and its marks are the means around their 10% and 90% points. Its count includes its share of the bonds, so a formally empty shell has one too.", "Energies are from the Fermi level, and states are counted down to −12 eV. A shell may have gaps between its marks, so its centre is a mean and needn't be a level. Weight in a distant band can pull a mark far out, and the centre too.", "Densities of states are of both spins, and are converged to about 5%, except beside narrow peaks and in dips. Those at the Fermi level are averaged over about 0.1 eV, so beside a steep edge they take in its tail.", "These states are calculated without spin–orbit coupling, which would split Au 5d.", "The remaining notes are on the crystal's structure and ground state.", "r²SCAN can give a metal moments that are too large, or that the real one lacks, and can choose the wrong order."], "caution": "Some of these results are doubtful; see the notes after them.", "structure": {"cell": {"a": 4.104, "c": 16.403}, "sites": [["Mn", "2a", 0, 0, 0], ["Au", "2b", 0, 0, 0.5], ["Au", "4e", 0, 0, 0.2519], ["Au", "8g", 0, 0.5, 0.1215]], "relaxed_in": "r²SCAN", "starting_structure": "a calculated one from the Alexandria database"}, "values": {"filled_shells": {"Mn 3d": {"electrons_per_atom": 5.4, "centre_eV": -3.68, "lower_mark_eV": -5.7, "upper_mark_eV": -2.2}, "Au 5d": {"electrons_per_atom": 9.8, "centre_eV": -4.51, "lower_mark_eV": -6.5, "upper_mark_eV": -2.5}}, "states_at_the_fermi_level_per_eV_per_atom": 0.28, "mean_states_per_eV_per_atom_in_ranges_from_the_fermi_level": {"−1.5 to 0 eV": 0.3, "−0.3 to 0 eV": 0.27, "0 to 0.3 eV": 0.28, "0 to 1.5 eV": 0.39}, "shares_at_the_fermi_level_percent": {"Au 5d": 25, "Mn 3d": 10, "the rest": 66}, "states_at_the_fermi_level_per_eV_per_atom_of_its_element": {"Mn 3d": 0.22, "Au 5d": 0.077}}, "ground_state": {"method": "r²SCAN", "program": "our DFT code", "energy_above_hull_meV_per_atom": 7, "magnetic_order": "ferromagnetic", "kind_of_order_is_decided_in_this_method": false}, "notes_on_the_results": {"notes": ["Within 1.5 eV of the Fermi level the density of states, per eV and atom and averaged over about 0.1 eV, is highest (0.58) at +1.15 eV. Within 1.5 eV of the Fermi level it is lowest (0.24) at the lower end of that range.", "The rest of the states lies in shells that aren't named, such as most elements' outer s, or in no orbital, as between the atoms. At the Fermi level it is so large that the named shells are a poor description. Most metals' empty p shells aren't projected on, so their neighbours' counts and shares take in part of that weight.", "The remaining notes are on the crystal's structure and ground state.", "The magnetic order is undecided, since the lowest states are too close to rank with confidence."]}, "run_times": {"this_property": ["Our DFT code, r²SCAN single point with density of states (8 atoms, 9×9×9 k-mesh, 17×17×17 k-mesh for the density of states, spin-polarised): 65 s on 16 vCPUs (AMD EPYC)."]}}